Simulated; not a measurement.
{"material": "amorphous SiO₂/largely crystalline HfO₂ with an oxide layer of 50% W and 50% Zr", "family": "dipole layers between amorphous silica and largely crystalline hafnia", "design": {"dopant": "W", "codopant": "Zr", "share": 50}, "added_cations_1e14_per_cm2": {"W": 3.63, "Zr": 3.63}, "method": "Learned potentials made this structure. NEP89 quenched the two films, and PET-MAD relaxed them, and then, with every mass set to 25 u, melted the middle of the stack at 5000 K, held it at 3200 K for 4.5 ps, cooled it to 1400 K in 9 ps and then to 100 K, and relaxed it. r²SCAN at 500 eV (PAW, Γ point, dipole correction) then relaxed it for up to 12 steps, towards 0.12 eV/Å. Atoms tagged 0 stayed where the potentials put them, and those tagged 2 moved as one body. The undoped stacks' and crystalline oxides' values were calculated beforehand in the DFT code, with the same PAW files. A threshold shift is the vacuum step of a blank, which is the same stack with a layer of HfO₂, less this stack's.", "check_against_measurements": "This method missed its check: for six elements, differences between mean shifts were 0.32 V off, where 0.25 was allowed and predicting no change gives 0.44. That supports a large change's direction, and not its size. The other quantities are unchecked. No measured shift was compared for W. No measured shift was compared for Zr.", "limits": "There is no silicon channel, gate metal or fixed charge, and the layer was put at the interface by hand. The potentials have no explicit long-range electrostatics. PET-MAD's energies favour large dipoles more than r²SCAN's do, so it probably exaggerates differences between layers. The slab's free faces can set its gap. The melt's height is fixed by an assumed volume for each oxide, which the added thickness mostly repeats.", "note": "This is one small glass. Its step scatters from glass to glass by 0.6 to 1.2 V, depending on the layer, so only the mean of many is a prediction. A state's shares are as the DFT code divides it among the atoms, and another division would give other shares.", "zero_of_the_shifts": "The blank only adds HfO₂ to HfO₂, which should shift nothing, yet its vacuum step lies 0.26 ± 0.05 V from that of the stack with no layer, for an unknown cause. So the zero of these shifts is unsure by about that much, and those from the blank were mostly more negative than the measured ones. This layer's mean shift is negative from the blank and positive from the stack with no layer, so the calculation doesn't show which way it moves a threshold.", "threshold_shift_of_all_cells_V": {"mean": -0.053, "standard_error": 0.065, "cells": 128, "mean_from_the_stack_with_no_layer": 0.211}, "r2SCAN": {"vacuum_step_hafnia_less_silica_eV": -0.638, "slab_gap_eV": 2.298, "highest_filled_state_shares": {"O": 0.93, "Si": 0.07, "Hf": 0.0, "W": 0.0, "Zr": 0.0}, "lowest_empty_state_shares": {"O": 0.39, "Si": 0.0, "Hf": 0.04, "W": 0.53, "Zr": 0.03}, "threshold_shift_V": 0.184, "largest_force_left_eV_per_angstrom": 0.115, "dopants": {"W": {"effective_coordination_number": 4.61, "oxygen_bond_angstrom": 1.849, "share_of_its_oxygens_on_Si": 0.05, "share_of_its_oxygens_on_Hf": 0.53}, "Zr": {"effective_coordination_number": 5.2, "oxygen_bond_angstrom": 2.058, "share_of_its_oxygens_on_Si": 0.2, "share_of_its_oxygens_on_Hf": 0.45}}, "Si_O_Si_bridges": 43, "oxygens_on_one_Si": 9, "O_O_bonds": 0}, "structure_from_the_learned_potentials": {"cell_angstrom": [10.5, 10.5, 30.0], "elements": "O O Si Si Si O O O Si O O Si O O Si O Si O Si Si O O O O O Si O Si O O O O Si O Si Si O O Si O O O O Si O O O O O O Si O O Si O O O O O O Si O Si O Si Si O O O Si Si O O O O O O O Hf O O Hf O Hf O Hf Hf O Hf O Hf Hf O O Hf O O O Hf O O O O O O Hf O O Hf O O Hf O O Hf O Hf O Hf O Hf Hf Hf O Hf O Hf O O O Hf O O O O O O O O O Hf O O Hf W O Zr O W O O O O O O O O Zr O W O O O W O O Zr O O Zr O O", "tags": "1110001110011001101110100001111000000010001001111010111100111110101110002211112111212211122112112221222112211121111121111221221112121211221111121111111111111111111111111111", "positions_angstrom": [[5.543, 8.9, 10.55], [9.171, 0.583, 10.93], [0.568, 5.611, 10.93], [5.177, 0.056, 6.825], [10.236, 8.836, 7.211], [8.065, 0.122, 8.524], [5.242, 3.283, 10.251], [3.071, 9.586, 9.451], [5.766, 0.415, 13.299], [1.141, 4.42, 7.604], [4.697, 5.555, 5.644], [1.468, 2.643, 11.508], [8.334, 2.351, 12.825], [2.021, 5.082, 5.24], [1.091, 3.98, 6.038], [8.477, 4.643, 17.559], [4.09, 8.401, 13.24], [6.965, 6.523, 6.788], [9.012, 9.957, 9.711], [4.816, 4.631, 9.441], [1.169, 6.202, 9.528], [5.476, 10.496, 8.388], [7.931, 6.789, 9.14], [4.266, 1.364, 6.426], [8.49, 2.088, 6.795], [3.159, 6.142, 5.77], [2.283, 10.496, 5.454], [4.724, 9.832, 9.676], [0.747, 3.986, 10.94], [1.454, 1.389, 10.425], [5.227, 5.855, 10.393], [9.384, 10.019, 6.415], [2.674, 8.983, 5.968], [4.204, 9.258, 6.545], [2.622, 1.268, 6.438], [8.585, 3.684, 6.451], [8.774, 4.814, 7.632], [2.877, 6.382, 7.357], [2.528, 0.621, 9.515], [6.706, 0.15, 6.219], [2.934, 7.616, 5.086], [1.292, 8.655, 6.8], [1.333, 6.245, 12.183], [8.154, 0.487, 6.946], [1.854, 2.555, 5.86], [8.664, 8.711, 10.683], [3.211, 4.597, 9.207], [4.62, 9.864, 12.851], [6.223, 4.796, 12.652], [9.471, 7.399, 7.018], [4.46, 2.316, 11.266], [7.084, 4.106, 5.861], [7.239, 6.928, 11.766], [8.646, 0.786, 12.491], [4.039, 1.026, 10.268], [4.752, 7.059, 12.666], [10.009, 3.853, 5.605], [5.543, 4.683, 8.008], [2.491, 8.38, 13.093], [9.538, 6.095, 11.034], [8.354, 7.142, 10.646], [3.887, 1.285, 17.048], [1.4, 7.226, 13.467], [2.164, 1.002, 7.998], [5.827, 6.172, 11.86], [2.068, 5.464, 8.421], [0.752, 2.123, 12.832], [3.06, 2.94, 11.768], [5.36, 1.804, 12.499], [8.352, 6.4, 7.65], [6.032, 5.204, 6.534], [10.206, 9.215, 8.791], [9.351, 3.314, 23.269], [1.845, 10.175, 22.65], [2.103, 1.63, 21.022], [2.037, 3.003, 15.141], [0.374, 8.681, 20.385], [2.034, 10.474, 15.283], [3.288, 8.575, 23.099], [2.063, 6.691, 19.107], [6.341, 9.879, 17.199], [9.989, 8.629, 18.376], [9.93, 8.659, 24.914], [5.873, 3.659, 21.968], [1.876, 1.58, 24.575], [3.057, 1.539, 22.912], [9.188, 8.982, 14.912], [5.024, 5.729, 22.001], [8.71, 5.09, 19.633], [4.105, 3.357, 23.065], [8.662, 1.396, 23.065], [0.544, 0.138, 21.0], [5.747, 6.854, 16.859], [6.786, 4.731, 23.81], [5.923, 0.036, 22.068], [4.653, 1.482, 21.34], [9.742, 7.009, 23.028], [7.188, 7.722, 24.84], [5.913, 6.595, 23.889], [10.009, 0.214, 19.149], [9.856, 10.15, 22.774], [1.48, 3.531, 22.776], [1.957, 8.627, 24.729], [10.123, 1.83, 21.472], [9.736, 9.777, 16.561], [0.602, 6.901, 24.489], [1.699, 6.79, 22.79], [6.735, 2.084, 22.832], [5.966, 7.274, 20.773], [2.346, 5.083, 21.045], [1.868, 5.006, 24.798], [3.843, 1.819, 19.527], [5.628, 1.242, 18.842], [4.442, 4.768, 14.948], [7.263, 10.477, 19.199], [7.847, 1.412, 17.714], [8.695, 5.218, 23.03], [4.845, 3.759, 20.134], [0.931, 3.37, 20.722], [9.345, 7.203, 16.375], [0.921, 6.763, 20.766], [2.999, 5.151, 23.09], [0.488, 3.363, 24.47], [5.839, 9.315, 20.32], [8.358, 8.518, 23.435], [9.872, 1.398, 24.757], [3.178, 8.401, 19.126], [10.191, 5.098, 21.225], [5.773, 0.534, 14.916], [7.355, 10.312, 23.433], [3.567, 5.091, 19.342], [9.892, 5.189, 24.81], [7.168, 6.275, 19.626], [5.372, 8.366, 22.652], [7.439, 6.983, 22.337], [2.986, 8.263, 21.136], [3.918, 6.742, 24.15], [4.283, 10.499, 23.337], [3.978, 9.03, 17.213], [1.562, 9.003, 17.763], [0.755, 1.57, 14.723], [8.137, 8.759, 18.843], [7.72, 4.323, 21.31], [0.664, 10.248, 24.363], [5.622, 4.885, 16.254], [9.94, 6.647, 19.212], [2.414, 4.785, 15.771], [1.994, 6.325, 14.668], [5.694, 8.515, 16.186], [9.318, 4.775, 14.461], [0.502, 5.016, 16.639], [9.594, 0.152, 13.722], [9.836, 2.288, 15.856], [10.021, 3.324, 19.191], [4.478, 8.318, 14.84], [10.49, 7.888, 13.894], [3.752, 5.18, 17.284], [9.798, 1.821, 17.812], [2.406, 3.348, 19.14], [2.532, 10.496, 17.029], [7.201, 5.457, 15.456], [6.423, 3.11, 15.287], [7.235, 10.485, 12.745], [9.321, 5.418, 16.168], [5.717, 3.614, 17.512], [4.581, 6.918, 19.349], [5.981, 1.56, 16.739], [7.196, 8.48, 15.128], [2.951, 10.49, 19.196], [7.512, 3.87, 13.797], [7.713, 0.543, 21.011], [1.283, 1.239, 17.417]]}, "structure_after_r2SCAN": {"cell_angstrom": [10.5, 10.5, 30.0], "elements": "O O Si Si Si O O O Si O O Si O O Si O Si O Si Si O O O O O Si O Si O O O O Si O Si Si O O Si O O O O Si O O O O O O Si O O Si O O O O O O Si O Si O Si Si O O O Si Si O O O O O O O Hf O O Hf O Hf O Hf Hf O Hf O Hf Hf O O Hf O O O Hf O O O O O O Hf O O Hf O O Hf O O Hf O Hf O Hf O Hf Hf Hf O Hf O Hf O O O Hf O O O O O O O O O Hf O O Hf W O Zr O W O O O O O O O O Zr O W O O O W O O Zr O O Zr O O", "tags": "1110001110011001101110100001111000000010001001111010111100111110101110002211112111212211122112112221222112211121111121111221221112121211221111121111111111111111111111111111", "positions_angstrom": [[5.528, 8.836, 10.478], [9.177, 0.592, 10.877], [0.543, 5.57, 10.895], [5.177, 0.056, 6.825], [10.236, 8.836, 7.211], [8.065, 0.122, 8.524], [5.203, 3.271, 10.213], [3.053, 9.551, 9.422], [5.72, 0.4, 13.186], [1.141, 4.42, 7.604], [4.697, 5.555, 5.644], [1.411, 2.61, 11.449], [8.281, 2.358, 12.702], [2.021, 5.082, 5.24], [1.091, 3.98, 6.038], [8.383, 4.663, 17.374], [4.03, 8.408, 13.09], [6.965, 6.523, 6.788], [9.013, 9.95, 9.698], [4.799, 4.629, 9.421], [1.154, 6.204, 9.514], [5.476, 10.496, 8.388], [7.932, 6.79, 9.135], [4.266, 1.364, 6.426], [8.49, 2.088, 6.795], [3.159, 6.142, 5.77], [2.283, 10.496, 5.454], [4.703, 9.804, 9.648], [0.693, 3.944, 10.853], [1.416, 1.328, 10.401], [5.234, 5.872, 10.323], [9.384, 10.019, 6.415], [2.674, 8.983, 5.968], [4.204, 9.258, 6.545], [2.622, 1.268, 6.438], [8.585, 3.684, 6.451], [8.774, 4.814, 7.632], [2.877, 6.382, 7.357], [2.506, 0.581, 9.505], [6.706, 0.15, 6.219], [2.934, 7.616, 5.086], [1.292, 8.655, 6.8], [1.325, 6.138, 12.169], [8.154, 0.487, 6.946], [1.854, 2.555, 5.86], [8.664, 8.71, 10.677], [3.197, 4.594, 9.206], [4.574, 9.868, 12.698], [6.172, 4.789, 12.553], [9.471, 7.399, 7.018], [4.412, 2.307, 11.217], [7.084, 4.106, 5.861], [7.23, 6.933, 11.756], [8.608, 0.8, 12.41], [4.011, 0.993, 10.241], [4.706, 7.049, 12.578], [10.009, 3.853, 5.605], [5.543, 4.683, 8.008], [2.438, 8.377, 12.873], [9.525, 6.083, 11.023], [8.353, 7.139, 10.64], [3.782, 1.315, 16.835], [1.352, 7.254, 13.346], [2.164, 1.002, 7.998], [5.808, 6.185, 11.796], [2.068, 5.464, 8.421], [0.687, 2.105, 12.766], [3.003, 2.917, 11.699], [5.32, 1.809, 12.439], [8.352, 6.4, 7.65], [6.032, 5.204, 6.534], [10.206, 9.215, 8.791], [9.221, 3.338, 23.061], [1.715, 10.199, 22.442], [1.984, 1.657, 20.803], [1.941, 3.058, 14.975], [0.308, 8.704, 20.162], [2.039, 10.446, 15.037], [3.158, 8.599, 22.891], [1.937, 6.711, 18.891], [6.247, 9.866, 17.063], [9.895, 8.652, 18.164], [9.8, 8.683, 24.706], [5.751, 3.68, 21.775], [1.746, 1.604, 24.367], [2.927, 1.562, 22.704], [9.097, 8.963, 14.726], [4.89, 5.757, 21.797], [8.574, 5.119, 19.435], [3.975, 3.381, 22.857], [8.532, 1.42, 22.857], [0.425, 0.164, 20.797], [5.654, 6.863, 16.695], [6.656, 4.755, 23.602], [5.792, 0.065, 21.877], [4.515, 1.495, 21.134], [9.612, 7.033, 22.82], [7.058, 7.746, 24.632], [5.783, 6.619, 23.681], [9.94, 0.261, 18.931], [9.726, 10.174, 22.566], [1.35, 3.555, 22.568], [1.827, 8.65, 24.521], [10.014, 1.855, 21.277], [9.618, 9.791, 16.354], [0.472, 6.925, 24.281], [1.569, 6.814, 22.582], [6.592, 2.097, 22.633], [5.831, 7.313, 20.574], [2.204, 5.111, 20.834], [1.738, 5.03, 24.59], [3.719, 1.851, 19.326], [5.52, 1.268, 18.657], [4.351, 4.8, 14.767], [7.176, 10.508, 19.026], [7.746, 1.434, 17.527], [8.565, 5.242, 22.822], [4.713, 3.785, 19.934], [0.803, 3.391, 20.52], [9.307, 7.222, 16.186], [0.783, 6.768, 20.554], [2.869, 5.175, 22.882], [0.358, 3.387, 24.262], [5.751, 9.353, 20.124], [8.228, 8.542, 23.227], [9.742, 1.422, 24.549], [3.036, 8.429, 18.926], [10.048, 5.119, 21.03], [5.712, 0.481, 14.798], [7.225, 10.336, 23.225], [3.441, 5.122, 19.154], [9.762, 5.213, 24.602], [7.052, 6.321, 19.433], [5.242, 8.39, 22.444], [7.307, 7.01, 22.134], [2.898, 8.308, 20.93], [3.788, 6.766, 23.942], [4.153, 10.523, 23.129], [3.873, 9.056, 17.023], [1.453, 9.02, 17.525], [0.681, 1.583, 14.672], [8.072, 8.797, 18.688], [7.584, 4.335, 21.099], [0.534, 10.272, 24.155], [5.546, 4.904, 16.068], [9.824, 6.664, 19.007], [2.343, 4.834, 15.6], [1.924, 6.48, 14.64], [5.616, 8.533, 16.016], [9.274, 4.831, 14.296], [0.435, 4.994, 16.509], [9.538, 0.173, 13.632], [9.678, 2.373, 15.661], [9.905, 3.34, 19.001], [4.377, 8.342, 14.693], [10.421, 7.919, 13.677], [3.674, 5.164, 17.108], [9.691, 1.87, 17.608], [2.282, 3.373, 18.923], [2.458, 10.485, 16.794], [7.129, 5.47, 15.283], [6.306, 3.118, 15.105], [7.194, 10.486, 12.631], [9.278, 5.431, 16.013], [5.69, 3.662, 17.348], [4.448, 6.953, 19.156], [5.883, 1.589, 16.584], [7.1, 8.465, 14.949], [2.798, 10.538, 18.951], [7.484, 3.881, 13.68], [7.611, 0.592, 20.828], [1.127, 1.234, 17.032]]}, "run_times": ["melt and quench of 2 cells with the learned potential PET-MAD, 64 runs (172 atoms): 2,809 to 6,011 s each on 4 vCPUs (AMD EPYC, Intel Xeon).", "r²SCAN relaxation, 128 runs (172 atoms): 131 to 934 s each on 16 vCPUs (AMD EPYC, Intel Xeon).", "HSE06 single point, 4 runs (172 atoms): 763 to 1,164 s each on 16 vCPUs (Intel Xeon)."]}